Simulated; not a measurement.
{"material": "amorphous Zr₄₆Hf₃₇Al₁₇ oxide", "family": "amorphous high-κ oxides", "design": {"base": "Zr", "second": "Hf", "second_percent": 37, "third": "Al", "third_percent": 17, "fourth": null, "fourth_percent": 0, "nitrogen": 0}, "nominal_atomic_percent": {"Al": 5.83, "Hf": 12.69, "O": 65.69, "Zr": 15.78}, "method": "One cell of this glass, which learned potentials quenched from the melt and DFT then relaxed. One cell's values scatter about the glass's. Springs kept the hot anions from pairing. So fast a quench leaves more disorder than a real glass has, and the composition may really crystallise or unmix. VASP then calculated the cells in r²SCAN+rVV10 at one k-point, without spin. A cell counts as relaxed if no force is over 0.15 eV/Å. A learned potential proposes how the ions follow a strain or a field, and directions in which it slides are pinned. That can leave one cell's modulus a fifth too high. The moduli are Voigt's averages, an upper bound. Neighbours are counted within 1.32 times the cation's usual distance to its three nearest anions, and their means are over the cations. The mean bond length averages each kind of bond's median. The formation energy is from the elements' crystals and molecules, whose runs had their own cutoff and k-meshes, with no correction. The electrons' responses are plain r²SCAN's. The spectrum is of independent electrons on a finer mesh, with the empty bands raised by HSE06's shift. Tauc's line is fitted where α is 30,000 to 200,000 per cm, and no gap is given where it ends well below the cells' lowest transitions. The index is at 633 nm, from ε∞ in a finite field, with that spectrum's dispersion.", "check_against_measurements": {"summary": "Against measurements on dense films and bulk glasses of oxides and oxynitrides, this method's mean error, and its root-mean-square error in a change, were: density 1% low and 5% (45 cases); Young's modulus 18% low and 21% (29 cases); index 1% high and 3% (34 cases); dielectric constant κ 3% low and 37% (76 cases); Tauc gap 13% low and 23% (31 cases, and 1 with no value). Over amorphous materials of all sorts, they were 1% high and 2% for 50 bond lengths, and 1% high and 13% for 53 coordination numbers. No formation energy or thermal conductivity was compared.", "properties": {"density": {"bar": "met", "least_change_taken_as_resolved": "12%"}, "Young's modulus": {"bar": "missed, with an error in a change of 21% (23% among films), against a bar of 11% and 64% for predicting no change", "least_change_taken_as_resolved": "26%"}, "refractive index": {"bar": "missed, with an error in a change of 4.1% among films, against a bar of 3.5% and 19% for predicting no change", "least_change_taken_as_resolved": "7%"}, "dielectric constant κ": {"bar": "missed, with an error in a change of 37% (45% among films), against a bar of 15% and 90% for predicting no change", "least_change_taken_as_resolved": "57%"}, "Tauc gap": {"bar": "missed, with an error in a change of 23%, against a bar of 9% and 39% for predicting no change", "least_change_taken_as_resolved": "26%"}, "mean bond length": {"bar": "missed, with an error in a change of 2.7% among films, against a bar of 2% and 22% for predicting no change", "least_change_taken_as_resolved": "4%"}, "mean coordination number": {"bar": "missed, with an error in a change of 13% (15% among films), against a bar of 10% and 69% for predicting no change", "least_change_taken_as_resolved": "17%"}}}, "known_limit": "In the comparison with measurements, five of nine films with much La or Zr had a calculated κ of 1.6 to 1.8 times the measured one, though two of LaLuO₃ had a third too little. So a rise in κ that comes from adding either may not be real.", "atoms_in_the_cell": {"Al": 6, "Hf": 13, "O": 67, "Zr": 16}, "density_g_per_cm3": 7.001, "youngs_modulus_gpa": 141.257, "mean_coordination": 6.457, "mean_bond_length_angstrom": 2.092, "formation_energy_ev_per_atom": -3.636, "static_dielectric_constant": 20.731, "refractive_index": 2.121, "tauc_gap_ev": 5.235, "bulk_modulus_gpa": 145.068, "shear_modulus_gpa": 52.798, "electronic_dielectric_constant": 4.361, "hse06_gap_between_levels_at_gamma_ev": 5.245, "failures": [], "structure_from_the_learned_potential": {"cubic_cell_side_angstrom": 10.623, "positions_angstrom": {"Al": [[9.666, 7.506, 3.107], [6.438, 7.052, 4.296], [3.265, 7.2, 8.611], [1.615, 2.325, 4.369], [5.905, 2.56, 7.938], [7.432, 7.283, 1.45]], "Hf": [[0.097, 10.355, 5.315], [0.572, 1.949, 9.286], [4.403, 7.563, 1.352], [8.131, 0.718, 8.358], [5.457, 3.567, 4.026], [6.551, 8.337, 9.222], [2.476, 4.582, 9.821], [1.392, 7.069, 0.589], [0.651, 7.086, 5.68], [4.599, 0.358, 3.644], [9.225, 9.7, 0.377], [0.336, 3.703, 6.826], [7.526, 10.186, 3.394]], "O": [[3.198, 9.004, 8.85], [1.519, 8.886, 4.602], [0.163, 1.904, 5.453], [5.925, 4.309, 8.271], [0.272, 10.558, 1.35], [1.081, 0.595, 3.681], [4.056, 10.118, 5.616], [3.752, 4.209, 3.02], [8.973, 10.587, 6.433], [9.165, 0.689, 3.964], [7.453, 3.056, 4.152], [2.237, 2.653, 10.416], [6.336, 0.774, 4.515], [6.936, 8.793, 4.762], [1.839, 2.437, 7.544], [9.854, 0.237, 9.335], [7.418, 10.377, 10.118], [1.517, 3.977, 5.071], [9.205, 3.938, 5.727], [6.115, 6.463, 0.393], [4.548, 1.482, 7.958], [6.014, 10.429, 2.134], [10.295, 8.322, 7.175], [2.349, 7.819, 6.913], [8.563, 6.157, 2.276], [8.494, 8.683, 2.25], [3.822, 9.05, 3.239], [3.105, 0.564, 1.901], [0.606, 4.147, 8.974], [5.047, 6.908, 5.425], [7.062, 9.591, 7.732], [1.416, 6.898, 9.094], [9.682, 2.279, 7.823], [6.925, 2.152, 9.406], [8.428, 0.754, 1.621], [10.576, 8.495, 10.005], [4.368, 4.047, 0.129], [3.302, 1.782, 4.743], [7.141, 1.895, 6.916], [3.246, 5.353, 7.997], [8.087, 7.953, 10.523], [6.395, 5.276, 3.758], [6.053, 7.56, 2.6], [2.392, 6.398, 4.846], [5.121, 7.169, 8.238], [1.428, 10.481, 6.823], [3.406, 6.57, 10.383], [5.198, 2.169, 2.519], [5.013, 3.735, 5.943], [9.589, 3.637, 2.69], [0.426, 8.033, 2.143], [1.824, 0.303, 9.436], [1.593, 5.003, 1.033], [2.609, 8.841, 0.824], [1.552, 2.85, 2.652], [10.51, 6.094, 3.981], [4.713, 1.35, 0.108], [7.994, 7.21, 8.008], [7.97, 6.586, 5.193], [9.713, 8.524, 4.69], [2.805, 6.775, 2.3], [5.104, 8.946, 10.589], [8.336, 5.039, 9.69], [7.304, 3.501, 1.02], [10.579, 5.754, 7.026], [10.209, 6.137, 0.222], [10.149, 2.533, 0.369]], "Zr": [[1.768, 9.585, 2.581], [1.954, 5.123, 3.283], [8.237, 8.441, 6.366], [9.768, 6.532, 8.89], [1.194, 9.169, 8.439], [3.42, 2.667, 1.485], [3.148, 1.082, 6.72], [8.489, 4.862, 4.053], [4.897, 5.475, 6.955], [10.262, 1.633, 2.294], [3.55, 10.389, 10.408], [3.48, 8.242, 5.203], [9.372, 4.369, 0.746], [6.618, 1.428, 0.764], [6.334, 4.598, 10.262], [8.537, 2.013, 5.52]]}}, "structure_relaxed_by_dft": {"cubic_cell_side_angstrom": 10.595, "positions_angstrom": {"Al": [[9.608, 7.498, 3.089], [6.408, 7.019, 4.311], [3.256, 7.162, 8.578], [1.642, 2.314, 4.355], [5.838, 2.623, 7.774], [7.381, 7.256, 1.445]], "Hf": [[0.108, 10.308, 5.337], [0.554, 1.93, 9.273], [4.38, 7.521, 1.334], [8.056, 0.742, 8.34], [5.442, 3.411, 4.101], [6.521, 8.304, 9.196], [2.46, 4.559, 9.787], [1.373, 7.052, 0.579], [0.667, 7.062, 5.631], [4.57, 0.319, 3.589], [9.195, 9.671, 0.377], [0.381, 3.716, 6.821], [7.516, 10.197, 3.404]], "O": [[3.207, 8.964, 8.823], [1.503, 8.834, 4.585], [0.225, 1.901, 5.465], [5.943, 4.355, 8.225], [0.267, 10.539, 1.344], [1.111, 0.586, 3.694], [4.03, 10.12, 5.566], [3.779, 4.179, 3.061], [8.941, 10.58, 6.43], [9.174, 0.709, 3.982], [7.46, 3.03, 4.173], [2.218, 2.632, 10.394], [6.283, 0.82, 4.487], [6.874, 8.79, 4.742], [1.878, 2.463, 7.571], [9.78, 0.279, 9.333], [7.376, 10.362, 10.102], [1.544, 3.969, 5.066], [9.24, 3.963, 5.7], [6.088, 6.438, 0.37], [4.567, 1.422, 7.974], [5.997, 10.364, 2.133], [10.322, 8.404, 7.017], [2.352, 7.783, 6.9], [8.508, 6.128, 2.278], [8.409, 8.658, 2.242], [3.805, 8.988, 3.219], [3.101, 0.554, 1.902], [0.576, 4.15, 8.957], [5.042, 6.925, 5.456], [7.008, 9.579, 7.711], [1.411, 6.866, 9.075], [9.667, 2.292, 7.776], [6.858, 2.2, 9.355], [8.398, 0.755, 1.648], [10.508, 8.477, 9.913], [4.353, 4.034, 0.11], [3.36, 1.831, 4.682], [7.138, 1.904, 6.88], [3.212, 5.313, 7.956], [8.046, 7.933, 10.503], [6.319, 5.196, 3.939], [6.004, 7.449, 2.614], [2.425, 6.371, 4.83], [5.107, 7.103, 8.217], [1.483, 10.488, 6.803], [3.391, 6.529, 10.346], [5.217, 2.159, 2.483], [5.014, 3.535, 6.089], [9.584, 3.632, 2.707], [0.363, 8.046, 2.086], [1.789, 0.281, 9.421], [1.59, 4.973, 1.027], [2.588, 8.813, 0.81], [1.56, 2.842, 2.645], [10.498, 6.1, 3.94], [4.691, 1.346, 0.114], [8.017, 7.236, 7.976], [7.979, 6.608, 5.159], [9.647, 8.559, 4.612], [2.749, 6.774, 2.28], [5.091, 8.913, 10.572], [8.317, 5.032, 9.66], [7.303, 3.486, 1.024], [10.571, 5.766, 7.01], [10.172, 6.123, 0.243], [10.118, 2.532, 0.379]], "Zr": [[1.741, 9.546, 2.565], [1.968, 5.092, 3.265], [8.208, 8.462, 6.329], [9.734, 6.468, 8.876], [1.207, 9.133, 8.38], [3.429, 2.664, 1.472], [3.185, 1.131, 6.689], [8.447, 4.845, 4.062], [4.857, 5.442, 6.909], [10.244, 1.637, 2.306], [3.529, 10.36, 10.36], [3.478, 8.233, 5.188], [9.341, 4.358, 0.774], [6.595, 1.421, 0.751], [6.326, 4.556, 10.211], [8.596, 2.029, 5.547]]}}, "run_times": ["melt and quench on the learned potential PET-MAD-S 1.6 (with VASP's single points, to correct its pressure), 6 runs (99 to 102 atoms): 5,903 to 8,312 s each on 4 vCPUs (AMD EPYC).", "r²SCAN+rVV10 relaxation in VASP, 6 runs (99 to 102 atoms): 367 to 534 s each on 16 vCPUs (AMD EPYC, Intel Xeon).", "r²SCAN response to a field in VASP, 4 runs (102 atoms): 1,398 to 4,312 s each on 16 vCPUs (AMD EPYC, Intel Xeon).", "r²SCAN+rVV10 force constants in VASP, 4 runs (102 atoms): 508 to 913 s each on 16 vCPUs (AMD EPYC, Intel Xeon).", "r²SCAN+rVV10 elastic constants in VASP, 6 runs (99 to 102 atoms): 776 to 1,528 s each on 16 vCPUs (AMD EPYC, Intel Xeon).", "HSE06 levels in VASP, 4 runs (102 atoms): 160 to 622 s each on 16 vCPUs (AMD EPYC, Intel Xeon).", "r²SCAN optical spectrum in VASP, 4 runs (102 atoms): 637 to 1,105 s each on 16 vCPUs (AMD EPYC, Intel Xeon)."]}